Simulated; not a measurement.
{"formula": "Sm2O2S", "space_group": "P-3m1", "property": "large polarons", "method": {"name": "r²SCAN, by Fröhlich's model and Feynman's solution of it, from the band masses, the Born charges and the vibrations at Γ", "program": "our DFT code", "known_error": "In our tests on six simple semiconductors and halides, the electrons' coupling lay within 20% of the value that follows from measurements in five (listed by Devreese, arXiv:cond-mat/0004497) and was half of it in CuCl (whose measured phonon we took from memory), and holes, edges of d or f bands and compounds of Pb, Bi or Po weren't tested; none of those tests used our PAW files with 4f in the core."}, "notes": ["With 4f held in the core, the band edges are those of the other electrons, and the real crystal may have a 4f level between them.", "Masses are in electron masses, at the polar phonons' energy from each band edge, and α is the Fröhlich coupling. The model leaves out short-range forces, which can trap a carrier whatever its α.", "The remaining notes are on the crystal's structure and ground state.", "Sm is calculated as trivalent, with its 4f electrons held in the core, so their moment and levels are left out. Its PAW file is pslibrary's, regenerated with an added f projector that was set by agreement with VASP.", "Sm's empty 4f level may really lie below the conduction band, and narrow the gap.", "The gap in r²SCAN is usually too narrow, unless a real 4f level lies inside it."], "structure": {"cell": {"a": 3.9, "c": 6.737}, "sites": [["Sm", "2d", "1/3", "2/3", 0.2816], ["O", "2d", "1/3", "2/3", 0.6289], ["S", "1a", 0, 0, 0]], "relaxed_in": "r²SCAN", "starting_structure": "a measured one from the Crystallography Open Database"}, "values": {"electron_frohlich_coupling": 1.65, "electron_polaron_binding_meV": 95, "electron_polaron_mass_m_e": 0.88, "hole_frohlich_coupling": 2.39, "hole_polaron_binding_meV": 140, "hole_polaron_mass_m_e": 2.3, "mean_longitudinal_polar_phonon_meV": 57}, "ground_state": {"method": "r²SCAN", "program": "our DFT code", "energy_above_hull_meV_per_atom": 0, "magnetic_order_without_4f_moments": "none"}, "notes_on_the_results": {"notes": ["ε∞ is 4.85 and ε₀ is 13.3, and 1/ε∞ − 1/ε₀, as a mean over directions, is 0.131. The longitudinal polar modes that screen most lie between 34 and 67 meV.", "Electrons, at K: the conductivity mass is 0.64, and α uses ⟨√m⟩² = 0.65. Summed over the polar modes, α is 1.65, and with a mean phonon of 57 meV the length √(ħ/2mω) is 10.2 Å. The polaron is bound by 95.3 meV, and its mass is 0.88.", "Holes, at A: the conductivity mass is 1.3, and α uses ⟨√m⟩² = 1.4, over 2 bands. Summed over the polar modes, α is 2.39, and with a mean phonon of 57 meV the length √(ħ/2mω) is 7.0 Å. The polaron is bound by 140 meV, and its mass is 2.3. With the band's anisotropy, the coupling is taken to add to the polaron's mass as α = 2.80 would in a round band. The bands' mixing, which is left out, would make the polaron heavier. By direction and band, the masses run from about 0.63 to 8.0 or more, so one mass stands for them only roughly."]}, "run_times": {"this_property": ["Our DFT code, r²SCAN DFPT Γ-point phonons, permittivity and Born charges with their ground state (5 atoms, 144 k-points, 144-point k-mesh for the field's response in a reduced basis, 400-point k-mesh for the sum of the electric susceptibility): 1.9 min on 4 vCPUs (Intel Xeon).", "Our DFT code, r²SCAN single point with band energies, 2 runs (5 atoms, 144 k-points): 5 s (bands at 56 k-points) and 7 s (bands at 70 k-points) on 4 vCPUs (Intel Xeon).", "Together these used 8.4 vCPU-minutes."]}}